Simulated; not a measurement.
{"formula": "GaAl7N8", "space_group": "Cm", "property": "a dopant's or impurity's charge states, levels and formation energy", "of": {"defect": "Cl on N's site", "site": ["N", "4b", 0.1471, 0.2548, 0.1709]}, "series": ["Guests on N's site in GaAl7N8 (Cm)", "Cl on N's site in different crystals"], "results": {"r²SCAN": {"method": {"name": "r²SCAN supercell at one k-point, searched from several starting structures in PBEsol, corrected for its size, and set against HSE06's band edges, with the energies of the states that are stable or nearly so from a larger supercell of 128 atoms", "program": "VASP 6.6.1 for the supercells and the alignment of the band edges, and our DFT code for the host's permittivities, gap in HSE06 and competing phases, with our own scripts for the search, the relaxations and the size correction", "known_error": "As it's run here, against 16 measured levels of s and p elements on a site (12 in Si or Ge), this method was 0.09 eV off on average, or 7% of the gap (34% at worst), where guessing mid-gap is 31% off. That passed our mark. It gave no value for 2 more. The tests of the method as it's run here weren't blind: the calculation, and our rules for which values count, were refined after results on those cases had been seen, though nothing was fitted to them. Formation energies were checked only for 8 interstitial 3d metals in Si, and were 0.43 eV (16%) from measured ones on average, and mostly too low.", "formation_energies": "They are VASP's, all lowered by 0.20 eV, which is our DFT code's difference from it on single points at a charge of +2, each with its own elements. That is because VASP's PAW files here are lighter."}, "values": {"host_band_gap_in_HSE06_eV": 5.23, "stable_charges": [2, 1, 0], "transition_levels": [{"charges": "+2/+1", "above_valence_band_eV": 4.28, "below_conduction_band_eV": 0.95}, {"charges": "+1/0", "above_valence_band_eV": 4.67, "below_conduction_band_eV": 0.56}], "formation_energy_with_fermi_level_at_valence_band_top_eV": {"+2": -1.42, "+1": 2.86, "0": 7.53, "-1": 13.12}, "formation_energy_with_fermi_level_in_mid_gap_eV": 3.81, "growth_for_these_energies": {"favours_the_defect": "most", "chemical_potentials_from_elements_at_0_K_eV": {"Cl": -1.82, "N": -1.3}, "in_equilibrium_with": ["elemental Ga", "solid GaN from the Materials Project", "solid GaCl₂ (structure by analogy)"]}, "unpaired_electrons": {"+2": 0, "+1": 1, "0": 0}}, "bader_charges": {"method": "Bader's partition of r²SCAN's density in our DFT code, on VASP's structures and spins, in units of e. They are usually much smaller than formal charges.", "by_the_cell's_charge": {"+2": {"guest": -0.92, "atom_that_it_replaces": -2.29, "nearest_neighbours": [{"element": "Ga", "count": 1, "mean_charge": 1.63, "in_the_perfect_crystal": 1.65}, {"element": "Al", "count": 3, "mean_charge": 2.49, "in_the_perfect_crystal": 2.5}]}, "+1": {"guest": -0.95, "atom_that_it_replaces": -2.29, "nearest_neighbours": [{"element": "Ga", "count": 1, "mean_charge": 1.04, "in_the_perfect_crystal": 1.65}, {"element": "Al", "count": 3, "mean_charge": 2.49, "in_the_perfect_crystal": 2.5}]}, "0": {"guest": -0.93, "atom_that_it_replaces": -2.29, "nearest_neighbours": [{"element": "Ga", "count": 1, "mean_charge": 0.5, "in_the_perfect_crystal": 1.65}, {"element": "Al", "count": 3, "mean_charge": 2.49, "in_the_perfect_crystal": 2.5}]}}}, "second_code": {"method": "Our DFT code repeated the stable states in r²SCAN as single points on VASP's structures and spins, with its own PAW files and its own energies of the elements. It then searched each for a lower electronic state, with the spin free and the atoms held. The structures, the band edges, any change in a larger supercell and any hydrogen-like estimate are taken from the first calculation, so those aren't checked.", "levels_above_valence_band": {"(+2/+1)": {"VASP_eV": 4.28, "dft_eV": 4.3, "difference_as_percent_of_the_gap": 0.4}, "(+1/0)": {"VASP_eV": 4.67, "dft_eV": 4.69, "difference_as_percent_of_the_gap": 0.4}}, "formation_energy_from_the_elements_in_mid_gap": {"VASP_eV": 3.49, "dft_eV": 3.29, "difference_as_percent": -5.7}, "search_by_charge": {"+2": "It found no state more than 0.05 eV lower.", "+1": "It found no state more than 0.05 eV lower.", "0": "It found no state more than 0.05 eV lower."}}, "g0w0": {"method": "Our DFT code ran G₀W₀ from r²SCAN, without spin–orbit coupling, on the host's own cell, with a k-mesh of 3×3×3, and on the defect's closed shells, with the supercell's 64 sites and one k-point. A closed shell's quasiparticle gives the level with the atoms held, and our own code corrects that for the cell's size, taking its charge as a point. VASP's energy of the relaxation that follows is added where an electron leaves, and subtracted where one arrives. A level that takes several electrons at once is the mean of its steps. These levels weren't converged in the cell's size or checked against measurements, and a d or f level can depend strongly on the functional from which G₀W₀ starts.", "host's_gap_eV": 5.96, "levels": {"(+2/+1)": {"r²SCAN's_level_as_percent_of_HSE06's_gap": 82, "G₀W₀'s_level_above_its_valence_band_eV": 4.63, "as_percent_of_its_gap": 78, "steps": [{"from_charge": 2, "to_charge": 1, "G₀W₀'s_level_with_the_atoms_held_eV": 5.73, "r²SCAN's_relaxation_energy_eV": 1.1}]}, "(+1/0)": {"r²SCAN's_level_as_percent_of_HSE06's_gap": 89, "G₀W₀'s_level_above_its_valence_band_eV": 4.81, "as_percent_of_its_gap": 81, "steps": [{"from_charge": 0, "to_charge": 1, "G₀W₀'s_level_with_the_atoms_held_eV": 3.16, "r²SCAN's_relaxation_energy_eV": 1.63, "change_in_a_larger_supercell_eV": 0.02}]}}}}, "HSE06": {"method": {"name": "HSE06 supercell at one k-point, with the atoms relaxed from where r²SCAN left them after a search in PBEsol, and also from where the other hybrid did, and corrected for its size, with r²SCAN's changes of energy in a larger supercell of 128 atoms", "program": "Our DFT code, after the semilocal runs in VASP 6.6.1, with our own scripts for the search, the relaxations and the size correction", "known_error": "As it's run here, against 18 measured levels of s and p elements on a site (13 in Si or Ge), this method was 0.08 eV off on average, or 9% of the gap (36% at worst), and mostly too high, where guessing mid-gap is 32% off. That passed our mark. The tests of the method as it's run here weren't blind: the calculation, and our rules for which values count, were refined after results on those cases had been seen, though nothing was fitted to them."}, "values": {"host_band_gap_eV": 5.23, "stable_charges": [2, 1, 0], "transition_levels": [{"charges": "+2/+1", "above_valence_band_eV": 4.31, "below_conduction_band_eV": 0.92}, {"charges": "+1/0", "above_valence_band_eV": 4.57, "below_conduction_band_eV": 0.66}], "capture_of_a_carrier": {"charge_before": 1, "captures": "hole", "zero_phonon_line_eV": 4.31, "relaxation_energy_eV": 1.2, "mean_phonon_energy_meV": 73, "huang_rhys_factor": 16.5, "classical_barrier_to_nonradiative_capture_eV": 2.02, "emission_peak_if_radiative_eV": 3.11, "emission_width_at_300_K_eV": 0.74}}}, "DD-RSH-CAM": {"method": {"name": "DD-RSH-CAM supercell at one k-point, with the atoms relaxed from where r²SCAN left them after a search in PBEsol, and corrected for its size, with r²SCAN's changes of energy in a larger supercell of 128 atoms", "program": "Our DFT code, after the semilocal runs in VASP 6.6.1, with our own scripts for the search, the relaxations and the size correction", "known_error": "As it's run here, against 16 measured levels of s and p elements on a site (13 in Si or Ge), this method was 0.10 eV off on average, or 10% of the gap (42% at worst), and mostly too high, where guessing mid-gap is 31% off. That passed our mark. It gave no value for 2 more. The tests of the method as it's run here weren't blind: the calculation, and our rules for which values count, were refined after results on those cases had been seen, though nothing was fitted to them."}, "values": {"host_band_gap_eV": 5.99, "stable_charges": [2, 1, 0], "transition_levels": [{"charges": "+2/+1", "above_valence_band_eV": 4.92, "below_conduction_band_eV": 1.06}, {"charges": "+1/0", "above_valence_band_eV": 5.24, "below_conduction_band_eV": 0.75}], "capture_of_a_carrier": {"charge_before": 1, "captures": "hole", "zero_phonon_line_eV": 4.92, "relaxation_energy_eV": 1.22, "mean_phonon_energy_meV": 74, "huang_rhys_factor": 16.5, "classical_barrier_to_nonradiative_capture_eV": 2.8, "emission_peak_if_radiative_eV": 3.7, "emission_width_at_300_K_eV": 0.75}}}}, "formation_energy_from_the_elements_in_mid_gap": {"about": "The guest comes from its element at 0 K, and any atom that it replaces returns to its own, so no compound limits their chemical potentials. The Fermi level is in the middle of HSE06's gap, and each method has its own lowest charge there. The elements have r²SCAN's structures and magnetic orders in each method, but for weak moments and moves worth under 0.05 eV, and any change that r²SCAN found in a larger supercell is added in each. Unless it's noted otherwise, the r²SCAN and rev-vdW-DF2 values are VASP's, shifted by our DFT code's difference from it on single points in r²SCAN. The HSE06 value comes from the same code and supercells as its levels, with no dispersion forces. The rev-vdW-DF2 value comes from single points in VASP on r²SCAN's structures and spins, at each charge within 0.5 eV of the lowest in r²SCAN. HSE06's and rev-vdW-DF2's formation energies haven't been checked against measurements.", "r²SCAN": {"program": "VASP, shifted towards our DFT code", "charge": 2, "energy_eV": 3.29}, "HSE06": {"program": "our DFT code", "charge": 2, "energy_eV": 3.35, "by_charge_with_fermi_level_at_valence_band_top_eV": {"+2": -1.88, "+1": 2.43, "0": 7.0}}, "rev-vdW-DF2": {"program": "VASP, shifted towards our DFT code", "charge": 2, "energy_eV": 3.33}, "agreement": {"on_the_sign": "they agree", "spread_eV": 0.06, "spread_as_percent_of_the_mean_size": 2}}, "explaining_quantities": {"about": "These are for the first supercell, and the charges that came out stable, except those whose energy is only an estimate. Each functional relaxes from the last one's structure, and stops once it's predicted to gain under 8 meV more (16 in r²SCAN, after its first step), so distances may be a few hundredths of an Å off its own minimum, or still the last one's. One k-point can split bonds that should be equal, by as much as 6% for a soft centre in a narrow gap, and so a splitting of that size doesn't show a real distortion. A guest's move off its site may be false too. Orbitals are Kohn–Sham ones at the supercell's one k-point, which misses the band edges, and count from that functional's own valence-band top with no correction for the cell's charge, so they aren't transition levels. The nearest atoms needn't all be bonded.", "host_band_edges_on_r²SCAN's_structure_with_the_mean_potentials_aligned": {"r²SCAN": {"valence_band_top_eV": 0.0, "conduction_band_bottom_eV": 4.48}, "HSE06": {"valence_band_top_eV": -0.63, "conduction_band_bottom_eV": 4.59}}, "host_static_permittivity_in_r²SCAN_principal_values": [8.0, 8.0, 9.3], "r²SCAN": {"moments_and_shares": "within VASP's atomic spheres", "nearest_atoms_of_the_replaced_atom_Å": {"Al": [1.88, 1.88, 1.89], "Ga": [1.94]}, "by_charge": {"+2": {"nearest_atoms_Å": {"Al": [2.26, 2.26, 2.39], "Ga": [2.34]}, "guest_off_its_site_Å": 0.07, "largest_move_of_a_host_atom_Å": 0.56, "the_cell's_moment_μB": 0, "highest_filled_orbital": {"eV": -0.24, "percent_on_the_guest": 0}, "lowest_empty_orbital": {"eV": 5.15, "percent_on_the_guest": 1}}, "+1": {"nearest_atoms_Å": {"Al": [2.25, 2.26, 2.39], "Ga": [2.56]}, "guest_off_its_site_Å": 0.1, "largest_move_of_a_host_atom_Å": 0.69, "the_cell's_moment_μB": 1, "moment_on_the_guest_μB": 0.0, "highest_filled_orbital": {"eV": 3.37, "percent_on_the_guest": 0}, "lowest_empty_orbital": {"eV": 4.85, "percent_on_the_guest": 0}}, "0": {"nearest_atoms_Å": {"Al": [2.24, 2.25, 2.6], "Ga": [2.5]}, "guest_off_its_site_Å": 0.14, "largest_move_of_a_host_atom_Å": 0.77, "the_cell's_moment_μB": 0, "highest_filled_orbital": {"eV": 2.93, "percent_on_the_guest": 1}, "lowest_empty_orbital": {"eV": 5.01, "percent_on_the_guest": 7}}}}, "HSE06": {"moments_and_shares": "Hirshfeld's and Voronoi's, in our DFT code", "nearest_atoms_of_the_replaced_atom_Å": {"Al": [1.88, 1.88, 1.9], "Ga": [1.93]}, "by_charge": {"+2": {"nearest_atoms_Å": {"Al": [2.27, 2.27, 2.39], "Ga": [2.34]}, "guest_off_its_site_Å": 0.07, "largest_move_of_a_host_atom_Å": 0.57, "the_cell's_moment_μB": 0, "highest_filled_orbital": {"eV": -0.26, "percent_on_the_guest": 0}, "lowest_empty_orbital": {"eV": 5.92, "percent_on_the_guest": 1}}, "+1": {"nearest_atoms_Å": {"Al": [2.26, 2.27, 2.38], "Ga": [2.54]}, "guest_off_its_site_Å": 0.1, "largest_move_of_a_host_atom_Å": 0.68, "the_cell's_moment_μB": 1, "moment_on_the_guest_μB": 0.0, "highest_filled_orbital": {"eV": 3.75, "percent_on_the_guest": 1}, "lowest_empty_orbital": {"eV": 5.71, "percent_on_the_guest": 0}}, "0": {"nearest_atoms_Å": {"Al": [2.25, 2.25, 2.59], "Ga": [2.47]}, "guest_off_its_site_Å": 0.14, "largest_move_of_a_host_atom_Å": 0.79, "the_cell's_moment_μB": 0, "highest_filled_orbital": {"eV": 3.17, "percent_on_the_guest": 1}, "lowest_empty_orbital": {"eV": 5.82, "percent_on_the_guest": 10}}}}, "DD-RSH-CAM": {"moments_and_shares": "Hirshfeld's and Voronoi's, in our DFT code", "nearest_atoms_of_the_replaced_atom_Å": {"Al": [1.88, 1.88, 1.89], "Ga": [1.93]}, "by_charge": {"+2": {"nearest_atoms_Å": {"Al": [2.27, 2.27, 2.39], "Ga": [2.34]}, "guest_off_its_site_Å": 0.07, "largest_move_of_a_host_atom_Å": 0.57, "the_cell's_moment_μB": 0, "highest_filled_orbital": {"eV": -0.27, "percent_on_the_guest": 0}, "lowest_empty_orbital": {"eV": 6.79, "percent_on_the_guest": 1}}, "+1": {"nearest_atoms_Å": {"Al": [2.26, 2.27, 2.38], "Ga": [2.53]}, "guest_off_its_site_Å": 0.1, "largest_move_of_a_host_atom_Å": 0.66, "the_cell's_moment_μB": 1, "moment_on_the_guest_μB": 0.0, "highest_filled_orbital": {"eV": 3.98, "percent_on_the_guest": 1}, "lowest_empty_orbital": {"eV": 6.68, "percent_on_the_guest": 0}}, "0": {"nearest_atoms_Å": {"Al": [2.25, 2.25, 2.6], "Ga": [2.47]}, "guest_off_its_site_Å": 0.13, "largest_move_of_a_host_atom_Å": 0.79, "the_cell's_moment_μB": 0, "highest_filled_orbital": {"eV": 3.42, "percent_on_the_guest": 2}, "lowest_empty_orbital": {"eV": 6.76, "percent_on_the_guest": 9}}}}}, "structure": {"host": {"relaxed_in": "r²SCAN", "relaxed_by": "our DFT code", "cell": {"a": 10.019, "b": 6.231, "c": 7.364, "beta": 132.87}, "sites": [["Ga", "2a", 0, 0, 0], ["Al", "2a", 0.0854, 0, 0.6667], ["Al", "2a", 0.5012, 0, 0.0005], ["Al", "2a", 0.5827, 0, 0.666], ["Al", "4b", 0.2511, 0.2502, 0.5008], ["Al", "4b", 0.3348, 0.2494, 0.1681], ["N", "2a", 0.3109, 0, 0.0007], ["N", "2a", 0.3929, 0, 0.6667], ["N", "2a", 0.8052, 0, 1], ["N", "2a", 0.8928, 0, 0.6602], ["N", "4b", 0.0613, 0.2506, 0.5008], ["N", "4b", 0.1471, 0.2548, 0.1709]], "starting_structure": "an ordered model of a disordered alloy, made by putting other elements into a structure from the Materials Project or the Crystallography Open Database and relaxing it with the learned potential PET-OMat"}, "defect_in_r²SCAN": {"supercell_vectors_Å": [[-5.009, -6.231, -5.396], [5.009, -6.231, 5.396], [-5.01, -6.231, 5.398]], "the_16_nearest_atoms_from_the_guest_by_charge_Å": {"+2": [["Al", -0.81, -0.01, 2.12], ["Al", -0.8, 1.82, -1.08], ["Ga", -0.83, -1.88, -1.11], ["Al", 2.39, -0.02, -0.01], ["N", 2.42, 1.56, -0.93], ["N", 2.49, -0.02, 1.82], ["N", -0.07, 3.09, 0.0], ["N", -0.05, 1.55, 2.67], ["N", 2.48, -1.61, -0.93], ["N", -0.09, -1.59, 2.71], ["N", -0.09, 1.56, -2.75], ["N", -2.62, -0.01, 1.8], ["N", -0.07, -3.18, 0.0], ["N", -2.63, 1.55, -0.92], ["N", -0.05, -1.59, -2.78], ["Al", -3.22, -0.01, -0.01]], "+1": [["Al", -0.76, 0.04, 2.12], ["Al", -0.77, 1.85, -1.03], ["Al", 2.39, 0.04, 0.02], ["Ga", -0.89, -2.07, -1.21], ["N", 2.43, 1.63, -0.9], ["N", 2.53, -1.55, -0.9], ["N", 2.5, 0.04, 1.86], ["N", 0.02, -3.12, 0.12], ["N", -0.03, 1.61, 2.69], ["N", 0.03, -1.47, -2.78], ["N", -0.05, 3.15, 0.03], ["N", -2.58, 0.05, 1.83], ["N", -0.06, 1.64, -2.71], ["N", -0.06, -1.52, 2.78], ["N", -2.6, 1.62, -0.88], ["Al", -3.2, 0.06, 0.03]], "0": [["Al", -0.78, 0.08, 2.1], ["Al", -0.79, 1.85, -1.01], ["Ga", -0.86, -2.03, -1.17], ["Al", 2.6, 0.06, 0.03], ["N", 2.41, 1.67, -0.91], ["N", 2.47, 0.07, 1.89], ["N", -0.08, -1.48, 2.77], ["N", -0.07, 1.65, -2.68], ["N", -0.04, 1.64, 2.69], ["N", -0.07, 3.16, 0.02], ["N", 2.63, -1.52, -0.89], ["N", 0.13, -3.16, 0.14], ["N", 0.12, -1.46, -2.82], ["N", -2.62, 0.11, 1.84], ["N", -2.63, 1.66, -0.85], ["Al", -3.35, 0.17, 0.08]]}}}, "notes": {"on all the methods": ["Charges from +2 to −4 were calculated, in a supercell of 64 atoms whose images lie 9.6 Å apart. There, at one mean-value k-point, away from Γ, VASP relaxed 174 defect structures with PBEsol, and then, with r²SCAN, the best at each charge that the defect held. A relaxation stops, often at its first step in the second functional, once it is predicted to gain under 4 meV more in the first or 8 meV in the second (16 after its first step), and that gain is counted. One that runs out of steps may have up to 50 meV left. The size correction (after Kumagai and Oba) uses a static permittivity of 8.0 to 9.3 by axis. Of the structures in PBEsol, 52 began from random distortions on the reported site, at charges of +2, +1, 0, −1 and −2. Where PBEsol left other forms near the best there, the lowest few were relaxed in r²SCAN too. Last, eight in PBEsol began from the best structure of a nearby charge. That stage found no clearly lower state that is counted. Since the first supercell's size can decide between close structures, four more of them, at charges of 0 and −1, were relaxed in r²SCAN in a larger one too. So was one that came of relaxing a winner's structure at a nearby charge in the first supercell, at a charge of −1. For the charge 0 such a structure lies 0.15 eV (3% of HSE06's gap) below the earlier choice there, and 0.07 eV above it in the first supercell. It takes that one's place in both cells. A structure that was replaced didn't go on to the hybrids, in which it could be the lower. Each of three sites of N had its own search through the charges. The numbers here are for the site N6, on which the defect costs least in r²SCAN, to within 0.05 eV, at a charge of 0. Of the six sites that N has, only three were calculated.", "The levels on the other sites are only for information, and are from r²SCAN's energies in the first supercell, counted from HSE06's valence-band top. On N5 it costs 0.11 eV more in mid-gap, and has (+2/0) unsettled at 4.75 eV; (0/−1) at 5.07 eV. On N3 it costs 0.11 eV more in mid-gap, and has (+2/0) unsettled at 4.77 eV. So a lower state on another site may have been missed.", "At a charge of −1 and −2 the larger supercell changed the energy by far more than is usual, so the two cells may have relaxed to different structures, and the energies and levels there are less sure.", "Only the nearest neighbours are listed, so longer bonds may be left out.", "An element's sites are numbered in the order in which the structure lists them.", "Every value leaves out spin–orbit coupling, which in r²SCAN hardly changes the host's gap.", "The host was relaxed with its symmetry kept. On a coarser k-mesh that both codes took, VASP's gap with the supercell's PAW files differs from our DFT code's in HSE06 by −0.008 eV (−0.2%), and in DD-RSH-CAM by −0.045 eV (−0.7%). The conduction-band bottom is set by our DFT code's gap, so depths below it from VASP's cells would change by as much against VASP's own.", "DD-RSH-CAM's share of exact exchange comes from the electronic permittivity in r²SCAN, and wasn't made self-consistent. Fitted to the screening in the random-phase approximation on r²SCAN's bands, its inverse range is 1.44 Å⁻¹.", "The search can still miss a lower structure. In 91 settled defects of a random sample, twelve further random starting structures at each charge that they held lowered the least energy at some Fermi level by over 0.1 eV in 11, in r²SCAN's first supercell. The median of those falls was 0.4 eV (17% of the gap), and the largest 1.9 eV. Counting unstable charges too, 27 of 424 states fell by over 0.1 eV. This record's values include no such further random structures.", "To scale any error here, 0.1 eV is 1.9% of this crystal's gap in HSE06. The tests and other runs of ours that the methods' notes cite mostly used earlier builds of the programs."], "on r²SCAN": ["Aligned by the mean electrostatic potential, HSE06's valence-band top lies 0.63 eV below r²SCAN's, and its conduction-band bottom 0.11 eV above r²SCAN's, whose gap is 4.48 eV with the supercell's settings. Unless it is said below, a deep level stays put while those edges move, so its depth changes by that edge's shift.", "With r²SCAN, VASP also relaxed the states that are stable or nearly so in a larger supercell, of 128 atoms whose images lie 11.8 Å apart, and corrected them likewise. That changed their energies by −0.01 eV at +2, −0.01 eV at +1, +0.01 eV at 0, +0.53 eV at −1 and +0.92 eV at −2. The results include those changes, while the structures and the relaxation that follows a capture are the first cell's. Any other charge takes the change of the nearest one that was repeated, or of that one's earlier structure where the larger cell chose another.", "No negative state was found to be stable in the gap (though the crossing (0/−1) lies only 0.36 eV inside the conduction band).", "At a charge of +2, it has 3 Al at 2.26 to 2.39 Å and 1 Ga at 2.34 Å, where N had 3 Al at 1.89 Å and 1 Ga at 1.94 Å. At a charge of +1, with one unpaired electron and 41% of the atoms' spin on one Ga, it has 3 Al at 2.25 to 2.39 Å and 1 Ga at 2.56 Å, where N had 3 Al at 1.89 Å and 1 Ga at 1.94 Å. At a charge of 0, it has 3 Al at 2.24 to 2.60 Å and 1 Ga at 2.50 Å, where N had 3 Al at 1.89 Å and 1 Ga at 1.94 Å, and one N atom has moved 0.8 Å away from the defect's site.", "These energies put the crystal 2 meV per atom above its competing phases of other formulas, which is within the functional's error, so it is taken as level with them, which narrows the chemical potentials' range or fixes them.", "Of that relaxation, 0.19 eV is the correction for the cell's size, mostly for the ions' polarisation beyond it. The motion and its forces are only those within the cell. By the forces that set off that motion, the phonons' mean energy is 71 meV, and so the Huang–Rhys factor is 19. That makes the band 0.72 eV wide at half its height in the cold, and 0.77 eV at 300 K. The two states' parabolas cross 1.6 eV up, which is the classical barrier to capture without light. Any error in HSE06's gap passes into these energies. Stiff modes rule the phonons' mean energy, so the Huang–Rhys factor is a lower bound. In our tests of an earlier version of this method in GaN, emission peaks were 0.15 to 0.9 eV too low, or 4 to 26% of its gap.", "With the Fermi level at the valence-band top, the formation energy is 19.00 eV at a charge of −2, 25.04 eV at −3 and 31.58 eV at −4. By these runs those charges are never stable, and in a larger cell the defect may not keep them.", "Cl₂ and N₂ are taken as no richer than at 1000 K and 1 bar, and all else is at 0 K. With the Fermi level less than 0.71 eV above the valence-band top its energy is below zero, so it would form until it had pushed the Fermi level back.", "The supercell's shape and volume were held, and the strain around this Cl reaches its images, so the formation energies may be too high or too low.", "HSE06 often makes so wide a gap too narrow, by a few tenths of an eV or, in the widest, by over 2 eV, so levels may lie further from one edge or both than is given, and one just inside the true gap may be missed. The edges' error also passes into the formation energies of charged states, and of those with a shallow or localised carrier.", "The chemical potentials rest on energies at 0 K in r²SCAN, by our DFT code, of the elements, the host and any competing phases, each relaxed within its symmetry and searched for lower magnetic states in small cells. Those phases were picked from lists of known and predicted crystals by earlier calculations and learned potentials' estimates, so one may have been missed. Unmeasured cells that seem to be only the host with a little of the guest weren't counted."], "on HSE06": ["Our DFT code then relaxed the perfect cell and eight of the defect's structures in HSE06, on the same lattice. The perfect cell's atoms moved by up to 0.01 Å, which gained 0.01 eV, and the defect's structures were given the same moves beforehand. The valence-band top and the gap of 5.23 eV are HSE06's by our DFT code for the crystal's own cell, whose atoms were relaxed likewise, but on a k-mesh and with its symmetry kept. That hardly changed the gap.", "At each structure's end our DFT code searched for a lower electronic state, with the net spin free. The atoms were held in that search, so it can miss a state that is lower only once they have moved. For the states that count it found none more than 0.03 eV lower.", "At a charge of −2 the defect was also relaxed from the structure and spin that it has in DD-RSH-CAM, which gave the state that counts, whose gain on relaxing is from there.", "With r²SCAN, VASP also relaxed the states that are stable or nearly so in a larger supercell, of 128 atoms whose images lie 11.8 Å apart, and corrected them likewise. That changed their energies by −0.01 eV at +2, −0.01 eV at +1, +0.01 eV at 0, +0.53 eV at −1 and +0.92 eV at −2. HSE06 wasn't run in that cell, and its energies at those charges are given the same changes. Any other charge takes the change of the nearest one that was repeated, or of that one's earlier structure where the larger cell chose another.", "As the Fermi level rises through the gap, the defect's charge goes from +2 to +1, then 0. (+2/+1) lies 4.31 eV above the valence-band top and 0.92 eV below the conduction-band bottom. (+1/0) lies 4.57 eV above the valence-band top and 0.66 eV below the conduction-band bottom. No negative state was found to be stable in the gap (though the crossing (0/−1) lies only 0.30 eV inside the conduction band).", "At a charge of +2, it has 3 Al at 2.27 to 2.39 Å and 1 Ga at 2.34 Å, where N had 3 Al at 1.89 Å and 1 Ga at 1.93 Å. At a charge of +1, with one unpaired electron, it has 3 Al at 2.26 to 2.38 Å and 1 Ga at 2.54 Å, where N had 3 Al at 1.89 Å and 1 Ga at 1.93 Å. At a charge of 0, it has 3 Al at 2.25 to 2.59 Å and 1 Ga at 2.47 Å, where N had 3 Al at 1.89 Å and 1 Ga at 1.93 Å, and one N atom has moved 0.8 Å away from the defect's site.", "At a charge of −2 it can rearrange, but the best such structure that was found misses being stable by 0.74 eV where it comes nearest: it has 3 Al at 2.11 to 2.33 Å and 1 Ga at 2.39 Å, where N had 3 Al at 1.89 Å and 1 Ga at 1.93 Å, and lies 0.8 Å off the site, and one Al atom has moved 1.0 Å away from the defect's site.", "The defect's own relaxation in HSE06 gained 0.01 eV at +2, 0.02 eV at +1, 0.02 eV at 0, 0.02 eV at −1, 0.01 eV at −2, 0.04 eV at −3 and 0.13 eV at −4.", "At a charge of +1 the defect can capture a hole from the valence-band top, which frees 4.31 eV. The atoms then move, by 2.6 amu^½ Å in mass-weighted distance, and give 1.20 eV to phonons, so the emission peaks at 3.11 eV. Of that relaxation, 0.15 eV is the correction for the cell's size, mostly for the ions' polarisation beyond it. The motion and its forces are only those within the cell. By the forces that set off that motion, the phonons' mean energy is 73 meV, and so the Huang–Rhys factor is 17. That makes the band 0.69 eV wide at half its height in the cold, and 0.74 eV at 300 K. The two states' parabolas cross 2.0 eV up, which is the classical barrier to capture without light. Any error in HSE06's gap passes into these energies. Stiff modes rule the phonons' mean energy, so the Huang–Rhys factor is a lower bound. This hybrid's light, as it's calculated here, wasn't checked against measurement.", "HSE06 often makes so wide a gap too narrow, by a few tenths of an eV or, in the widest, by over 2 eV, so levels may lie further from one edge or both than is given, and one just inside the true gap may be missed."], "on DD-RSH-CAM": ["Our DFT code then relaxed the perfect cell and eight of the defect's structures in DD-RSH-CAM, on the same lattice. The perfect cell's atoms moved by up to 0.01 Å, which gained 0.00 eV, and the defect's structures were given the same moves beforehand. The valence-band top and the gap of 5.99 eV are DD-RSH-CAM's by our DFT code for the crystal's own cell, whose atoms were relaxed likewise, but on a k-mesh and with its symmetry kept. That hardly changed the gap. DD-RSH-CAM's share of exact exchange falls from 100% at short range to 23% at long range, which is the inverse of the crystal's electronic permittivity, and is half way between at 0.3 Å.", "At each structure's end our DFT code searched for a lower electronic state, with the net spin free. The atoms were held in that search, so it can miss a state that is lower only once they have moved. For the states that count it found none more than 0.03 eV lower.", "With r²SCAN, VASP also relaxed the states that are stable or nearly so in a larger supercell, of 128 atoms whose images lie 11.8 Å apart, and corrected them likewise. That changed their energies by −0.01 eV at +2, −0.01 eV at +1, +0.01 eV at 0, +0.53 eV at −1 and +0.92 eV at −2. DD-RSH-CAM wasn't run in that cell, and its energies at those charges are given the same changes. Any other charge takes the change of the nearest one that was repeated, or of that one's earlier structure where the larger cell chose another.", "As the Fermi level rises through the gap, the defect's charge goes from +2 to +1, then 0. (+2/+1) lies 4.92 eV above the valence-band top and 1.06 eV below the conduction-band bottom. (+1/0) lies 5.24 eV above the valence-band top and 0.75 eV below the conduction-band bottom. No negative state was found to be stable in the gap (though the crossing (0/−1) lies only 0.16 eV inside the conduction band).", "That puts (+2/+1) 0.95 eV and (+1/0) 0.56 eV below HSE06's conduction-band bottom.", "At a charge of +2, it has 3 Al at 2.27 to 2.39 Å and 1 Ga at 2.34 Å, where N had 3 Al at 1.89 Å and 1 Ga at 1.93 Å. At a charge of +1, with one unpaired electron, it has 3 Al at 2.26 to 2.38 Å and 1 Ga at 2.53 Å, where N had 3 Al at 1.89 Å and 1 Ga at 1.93 Å. At a charge of 0, it has 3 Al at 2.25 to 2.60 Å and 1 Ga at 2.47 Å, where N had 3 Al at 1.89 Å and 1 Ga at 1.93 Å, and one N atom has moved 0.8 Å away from the defect's site.", "At a charge of −2 it can rearrange, but the best such structure that was found misses being stable by 0.45 eV where it comes nearest: it has 3 Al at 2.11 to 2.33 Å and 1 Ga at 2.38 Å, where N had 3 Al at 1.89 Å and 1 Ga at 1.93 Å, and lies 0.8 Å off the site, and one Al atom has moved 1.0 Å away from the defect's site.", "The defect's own relaxation in DD-RSH-CAM gained 0.01 eV at +2, 0.02 eV at +1, 0.03 eV at 0, 0.03 eV at −1, 0.08 eV at −2, 0.12 eV at −3 and 0.19 eV at −4.", "At a charge of +1 the defect can capture a hole from the valence-band top, which frees 4.92 eV. The atoms then move, by 2.5 amu^½ Å in mass-weighted distance, and give 1.22 eV to phonons, so the emission peaks at 3.70 eV. Of that relaxation, 0.16 eV is the correction for the cell's size, mostly for the ions' polarisation beyond it. The motion and its forces are only those within the cell. By the forces that set off that motion, the phonons' mean energy is 74 meV, and so the Huang–Rhys factor is 16. That makes the band 0.71 eV wide at half its height in the cold, and 0.75 eV at 300 K. The two states' parabolas cross 2.8 eV up, which is the classical barrier to capture without light. Any error in DD-RSH-CAM's gap passes into these energies. Stiff modes rule the phonons' mean energy, so the Huang–Rhys factor is a lower bound. This hybrid's light, as it's calculated here, wasn't checked against measurement."]}, "run_times": ["HSE06 single point, with a search for lower states, in our DFT code, 2 runs (64 atoms): 59 to 99 s each on 8 vCPUs (AMD EPYC).", "HSE06 relaxation, with a search for lower states, in our DFT code, 9 runs (64 atoms): 53 to 511 s each on 8 vCPUs (AMD EPYC, Intel Xeon).", "HSE06 band edges of the host in our DFT code (16 atoms): 16 s on 16 vCPUs (AMD EPYC).", "HSE06 relaxation of the host's own cell in our DFT code (16 atoms): 155 s on 8 vCPUs (Intel Xeon).", "HSE06 band edges of the host in our DFT code (16 atoms): 84 s on 8 vCPUs (Intel Xeon).", "DD-RSH-CAM single point, with a search for lower states, in our DFT code, 2 runs (64 atoms): 124 to 133 s each on 8 vCPUs (AMD EPYC, Intel Xeon).", "DD-RSH-CAM relaxation, with a search for lower states, in our DFT code, 9 runs (64 atoms): 70 to 1,044 s each on 8 vCPUs (AMD EPYC, Intel Xeon).", "DD-RSH-CAM band edges of the host in our DFT code (16 atoms): 28 s on 16 vCPUs (AMD EPYC).", "DD-RSH-CAM relaxation of the host's own cell in our DFT code (16 atoms): 94 s on 8 vCPUs (AMD EPYC).", "DD-RSH-CAM band edges of the host in our DFT code (16 atoms): 79 s on 8 vCPUs (AMD EPYC).", "HSE06 single point of a reference in our DFT code, 2 runs (2 atoms): 6 to 8 s each on 8 vCPUs (AMD EPYC).", "r²SCAN single point, with a search for lower states, in our DFT code, 4 runs (64 atoms): 20 to 66 s each on 8 vCPUs (AMD EPYC, Intel Xeon).", "r²SCAN single point of a reference in our DFT code, 2 runs (2 atoms): 3 to 5 s each on 8 vCPUs (AMD EPYC).", "G₀W₀ of the host in our DFT code (16 atoms): 24 s on 16 vCPUs (AMD EPYC).", "G₀W₀ of a doped supercell in our DFT code, 2 runs (64 atoms): 74 to 94 s each on 16 vCPUs (Intel Xeon)."]}